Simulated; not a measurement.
{"formula": "Ru2MnGe", "space_group": "P4/mmm", "property": "Mössbauer parameters", "of": {"nucleus": "99Ru"}, "method": {"name": "r²SCAN", "program": "dft", "known_error": "In our tests its isomer shifts missed 11 measured ones by 0.06 mm/s on average, of a range of 1.9."}, "notes": ["The parameters are for atoms at rest. Velocities are for the γ ray of 89.4 keV. The coupling is eQVzz, for the excited level's tabulated quadrupole moment Q of +231 mb (Stone, IAEA, INDC(NDS)-0833, 2021).", "The hyperfine field rests on the calculated magnetic order, leaves out its orbital and dipolar parts, which can be as large, and isn't given as a value. In our tests on two oxides, with parallel spins, it was 0.9 and 2.9 times the measured one.", "The isomer shift is against Ru metal, from the density at the nucleus by a straight line that is fitted to the measured shifts of 11 sites. Four of those are complex ions, which we calculated in salts of our own choice. We haven't compared this nucleus's calculated couplings with measured ones.", "The gradients are those of the magnetic state, whose order, uneven filling of the orbitals or slight distortion can give a site a gradient or an asymmetry that the structure's symmetry forbids.", "The remaining notes are on the crystal's structure and ground state.", "r²SCAN can give a metal moments that are too large, or that the real one lacks, and can choose the wrong order."], "caution": "The crystal's structure or ground state is in some doubt; see the notes after the results.", "structure": {"cell": {"a": 4.208, "c": 3.011}, "sites": [["Ru", "2e", 0, 0.5, 0.5], ["Mn", "1a", 0, 0, 0], ["Ge", "1c", 0.5, 0.5, 0]], "relaxed_in": "r²SCAN", "starting_structure": "a calculated one from the Open Quantum Materials Database"}, "values": {"sites": {"Ru": {"isomer_shift_mm_per_s": -0.43, "quadrupole_coupling_mm_per_s": 0.19, "Vzz_1e21_V_per_m2": 2.42, "asymmetry": 0.43, "Vzz_axis": "along c", "contact_hyperfine_field_T": null}}}, "ground_state": {"method": "r²SCAN", "program": "dft", "energy_above_hull_meV_per_atom": 49, "magnetic_order": "ferromagnetic", "kind_of_order_is_decided_in_this_method": false}, "notes_on_the_results": {"notes": ["At Ru the calculation gives a contact hyperfine field of −15.6 T, counted as positive along the crystal's net spin moment.", "By Löwdin's projections, Ru's d orbitals hold 7.52 electrons, and dxy + dx²−y² − (dxz + dyz)/2 − dz² is +0.01, with z along the axis of Vzz. These counts move charge from anions to cations, so they compare only between sites with like neighbours, and to about 0.03 electron. A positive imbalance makes Vzz more positive, but uneven p orbitals, which aren't counted, often outweigh it.", "The remaining notes are on the crystal's structure and ground state.", "The crystal lies 49 meV per atom above another structure of this formula, one from the Materials Project in space group Fm-3m.", "The magnetic order is undecided, since the lowest states are too close to rank with confidence."]}, "run_times": {"this_property": ["r²SCAN single point with electric field gradients, 2 runs (4 atoms, spin-polarised): 33 s (7,056 k-points) and 85 s (18,772 k-points) on 16 vCPUs (AMD EPYC).", "r²SCAN single point (4 atoms, 3,840 k-points, spin-polarised): 60 s on 4 vCPUs (AMD EPYC).", "Together these used 35 vCPU-minutes."]}}